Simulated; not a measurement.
{"formula": "Hf6CoGa2", "space_group": "P-62m", "property": "relaxed structure and formation energy", "method": {"name": "r²SCAN", "program": "dft", "known_error": "On alloys and other crystals with few anions or none in our tests, it missed measured formation enthalpies by 0.05 eV per atom and volumes by 1.5% on average. Its competing phases and elements may have used one too. Put on one zero, their energies agreed within 0.13 meV per atom in nine of ten, but about one magnetic run in fifty ended in another state."}, "notes": ["A learned potential took the relaxation's first steps, and DFT finished it. No distortion of lower symmetry was looked for, except any that an order of spins or orbitals brings, so the crystal may be unstable against one.", "The values with spin–orbit coupling rest on a further run, with no atom moved and the spins started along c. All the others leave it out.", "The hull is built from a list of measured and predicted phases of these elements, in the same method. Most of those were relaxed by a learned potential and then loosely by DFT, which in a few left the potential's cell as it was.", "In our tests the cohesive energies of 22 transition metals missed by 0.4 eV per atom on average, and a compound carries its elements' errors in proportion.", "The states at the Fermi level are averaged over about 0.1 eV.", "A label such as Hf1 counts that element's sites, in the structure's order.", "The formation energy is relative to hcp Hf, ferromagnetic fcc Co (lower in r²SCAN than its usual form) and α-Ga.", "Our list of phases has no other structure of this formula, so none was compared.", "r²SCAN puts the magnetic metals Cr, Fe and Co too low in energy beside many of their compounds, so one that has been made can seem unstable, most of all where that element is among its competing phases. In our tests, the formation energies of CoSb, Co₂P, Zr₂Co, HfCo₂, FeGe, FeSi and Cr₃Si lay about 0.1 to 0.2 eV per atom above measured ones, but those of Pt's alloys with Cr or Fe (CrPt₃, FePt, FePt₃ and Fe₃Pt) lay about as far below."], "caution": "Some of these results are doubtful; see the notes after them.", "structure": {"cell": {"a": 7.724, "c": 3.323}, "sites": [["Hf", "3f", 0.4011, 0, 0], ["Hf", "3g", 0.7514, 0, 0.5], ["Co", "1a", 0, 0, 0], ["Ga", "2d", "1/3", "2/3", 0.5]], "relaxed_in": "r²SCAN", "before_relaxation": {"source": "a calculated one from the Materials Project", "space_group": "P-62m", "cell": {"a": 7.709, "c": 3.316}, "sites": [["Hf", "3f", 0.4009, 0, 0], ["Hf", "3g", 0.7516, 0, 0.5], ["Co", "1a", 0, 0, 0], ["Ga", "2d", "1/3", "2/3", 0.5]]}}, "values": {"formation_energy_eV_per_atom": -0.391, "energy_above_hull_meV_per_atom": 11, "cohesive_energy_eV_per_atom": 5.79, "band_gap_eV": 0.0, "states_at_fermi_level_per_eV_per_atom": 1.07, "unenhanced_sommerfeld_coefficient_mJ_per_K2_per_mol_of_atoms": 2.52, "density_g_per_cm3": 12.28, "volume_Å3_per_atom": 19.08, "magnetic_order": "ferromagnetic", "kind_of_order_is_decided_in_this_method": false, "net_moment_μB_per_formula_unit": 0.36, "formation_energy_with_spin_orbit_eV_per_atom": -0.396, "band_gap_with_spin_orbit_eV": 0.0, "dimensions_of_bonding": 3, "is_polar": false, "nearest_neighbours_Å": {"Hf–Co": 2.54, "Hf–Ga": 2.88}, "neighbours": {"Hf1": "4 Ga at 2.88 Å, 1 Co at 3.10 Å and 8 Hf (2 at 3.17, 4 at 3.18 and 2 at 3.32 Å)", "Hf2": "2 Co at 2.54 Å (82° apart), 2 Ga at 2.96 Å and 10 Hf at 3.17 to 3.33 Å", "Co": "9 Hf (6 at 2.54 and 3 at 3.10 Å)", "Ga": "9 Hf (6 at 2.88 and 3 at 2.96 Å) and 2 Ga at 3.32 Å"}, "shortest_distances_of_other_pairs_Å": {"Co–Co": 3.32}, "lowest_mixture_of_other_formulas": [{"formula": "Hf2Ga", "space_group": "I4/mcm", "share_of_atoms": 0.667, "formation_energy_eV_per_atom": -0.466, "structure_is_from": "the Materials Project"}, {"formula": "HfCo", "space_group": "Pm-3m", "share_of_atoms": 0.222, "formation_energy_eV_per_atom": -0.412, "structure_is_from": "the Materials Project"}, {"formula": "Hf", "share_of_atoms": 0.111}], "energy_above_that_mixture_meV_per_atom": 11}, "notes_on_the_results": {"notes": ["The relaxed crystal is itself among the listed phases, one from the Materials Project, and the Materials Project or the COD lists a sample in its space group.", "The magnetic order is undecided, since the lowest states are too close to rank with confidence. DFT often gives a metal weak moments that the real one lacks, so this one's may not be real.", "Its states at the Fermi level have no value with spin–orbit coupling, since the ground state and the further runs with it and without it don't all have the same net moment, which may or may not be the coupling's doing.", "The moments vanish in a run with spin–orbit coupling, so the magnetic order that is given may exist only without it."]}, "run_times": {"relaxation_and_ground_state": ["r²SCAN single point, 6 runs (9 atoms): from 15 s (300 k-points, light settings) to 89 s (735 k-points, spin-polarised) on 4 vCPUs (AMD EPYC), summing to 3.6 min.", "r²SCAN single point, 3 runs (18 atoms, spin-polarised, light settings): from 27 s (150 k-points) to 92 s (216 k-points) on 16 vCPUs (AMD EPYC), summing to 3.2 min.", "r²SCAN relaxation (9 atoms, 275 k-points, 6 steps): 27 s on 4 vCPUs (AMD EPYC).", "r²SCAN relaxation, 2 runs (9 atoms, 735 k-points, 4 steps): 16 s and 46 s (spin-polarised) on 16 vCPUs (AMD EPYC).", "r²SCAN single point with band energies (9 atoms, 735 k-points, bands at 144 k-points, spin-polarised): 58 s on 16 vCPUs (AMD EPYC).", "r²SCAN single point with density of states (9 atoms, 144 k-points, 1,152-point k-mesh for the density of states, spin-polarised): 16 s on 16 vCPUs (AMD EPYC).", "r²SCAN+SOC single point with density of states (9 atoms, 144 k-points, 1,152-point k-mesh for the density of states): 4.9 min on 16 vCPUs (AMD EPYC).", "Together these used 3.0 vCPU-hours."]}}